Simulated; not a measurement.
{"series": "A free film of polar orthorhombic (Pca2₁) ZrO2 with (101) faces, 12 layers of cations thick, at its crystal's own lattice", "what_changes": "what cancels the polarisation's bound charge", "about": "These values are gathered from the members' own records, and the series may have further members that aren't given here. A pair of members is compared in the methods that have both. The methods disagree on it if two put it in opposite orders, each by more than any stated margin, and it's otherwise too close to tell if one is within that margin. Signs are counted likewise. A percentage is null where the mean size is within the margin. Agreement between methods doesn't show that they're right.", "quantities": [{"quantity": "the film's gap, in eV", "methods_and_checks": [{"for": ["nothing"], "about": "Single points, in VASP unless another code is named, on r²SCAN+rVV10 structures that the learned potential PET-MAD searched, at 0 K with static nuclei. One-shot HSE06 is HSE06's energy and levels on r²SCAN+rVV10's orbitals, without self-consistency. The crystals' ionisation energies in HSE06, one-shot or self-consistent, against 9 from photoemission on oxides and GaN: 7% off on average (our mark is 10%), and 3 are too large in size; the changes between them are 71% off (mark 50%), and 24 of 27 go the right way. This missed our marks. A search with twice the effort, from another seed, found a lower form, by over 0.02 J/m², in 0 of 40 bare films that keep their phase. The largest gain was 0.00 J/m², or 0% of their mean surface energy. The records give the forms so found, but a film with no such start may have missed as much. One-shot gaps are wider than self-consistent ones by 10% in TiO2, 32% in CeO2, and within 5% of them in our other compounds that had both."}, {"for": ["1 × (F⁻ added on the polarisation's positive face and O replaced by F on its negative one)"], "about": "Single points, in VASP unless another code is named, on r²SCAN+rVV10 structures that the learned potential PET-MAD searched, at 0 K with static nuclei. One-shot HSE06 is HSE06's energy and levels on r²SCAN+rVV10's orbitals, without self-consistency. The crystals' ionisation energies in HSE06, one-shot or self-consistent, against 9 from photoemission on oxides and GaN: 7% off on average (our mark is 10%), and 3 are too large in size; the changes between them are 71% off (mark 50%), and 24 of 27 go the right way. This missed our marks. A search with twice the effort, from another seed, found a lower form, by over 0.02 J/m², in 3 of 34 films with an ending or moved ions that keep their phase. The largest gain was 0.09 J/m², or 8% of their mean surface energy. The records give the forms so found, but a film with no such start may have missed as much. One-shot gaps are wider than self-consistent ones by 10% in TiO2, 32% in CeO2, and within 5% of them in our other compounds that had both."}, {"for": ["1 × (OH⁻ added on the polarisation's positive face and H⁺ added on its negative one)"], "about": "Single points, in VASP unless another code is named, on r²SCAN+rVV10 structures that the learned potential PET-MAD searched, at 0 K with static nuclei. One-shot HSE06 is HSE06's energy and levels on r²SCAN+rVV10's orbitals, without self-consistency. The crystals' ionisation energies in HSE06, one-shot or self-consistent, against 9 from photoemission on oxides and GaN: 7% off on average (our mark is 10%), and 3 are too large in size; the changes between them are 71% off (mark 50%), and 24 of 27 go the right way. This missed our marks. A search with twice the effort, from another seed, found a lower form, by over 0.02 J/m², in 3 of 34 films with an ending or moved ions that keep their phase. The largest gain was 0.09 J/m², or 8% of their mean surface energy. The records give the forms so found, but a film with no such start may have missed as much. With hydrogen on the faces, the levels depend on which of several nearly tied arrangements is lowest. In 33 of our first 94 watered films with several forms, those within 0.1 eV of each other differed by over 0.5 eV in the vacuum's step, and by up to 1.9 eV, or 30% of an ionisation energy. One-shot gaps are wider than self-consistent ones by 10% in TiO2, 32% in CeO2, and within 5% of them in our other compounds that had both."}], "members": [{"member": "nothing", "note": "It has left its phase, as it was cut, and its middle fits the polar orthorhombic (Pca2₁) crystal.", "r²SCAN+rVV10": 3.95, "one-shot HSE06": 5.14}, {"member": "1 × (F⁻ added on the polarisation's positive face and O replaced by F on its negative one)", "r²SCAN+rVV10": 4.12, "one-shot HSE06": 5.29}, {"member": "1 × (OH⁻ added on the polarisation's positive face and H⁺ added on its negative one)", "r²SCAN+rVV10": 4.0, "one-shot HSE06": 5.17}], "agreement": {"margin": 0.05, "one-shot HSE06 against r²SCAN+rVV10": {"on_each_member's_sign": {"agree": 3, "disagree": 0}, "on_each_pair's_order": {"agree": 2, "disagree": 0, "too_close_to_tell": 1}, "mean_difference": 1.18, "mean_absolute_difference_as_percent_of_the_mean_size": 29.2, "mean_absolute_difference_in_changes_between_members_as_percent_of_their_mean_size": 11.8}}}, {"quantity": "the crystal's ionisation energy through the film's faces, as their mean, in eV", "methods_and_checks": [{"for": ["nothing"], "about": "Single points, in VASP unless another code is named, on r²SCAN+rVV10 structures that the learned potential PET-MAD searched, at 0 K with static nuclei. One-shot HSE06 is HSE06's energy and levels on r²SCAN+rVV10's orbitals, without self-consistency. The crystals' ionisation energies in HSE06, one-shot or self-consistent, against 9 from photoemission on oxides and GaN: 7% off on average (our mark is 10%), and 3 are too large in size; the changes between them are 71% off (mark 50%), and 24 of 27 go the right way. This missed our marks. A search with twice the effort, from another seed, found a lower form, by over 0.02 J/m², in 0 of 40 bare films that keep their phase. The largest gain was 0.00 J/m², or 0% of their mean surface energy. The records give the forms so found, but a film with no such start may have missed as much. One-shot gaps are wider than self-consistent ones by 10% in TiO2, 32% in CeO2, and within 5% of them in our other compounds that had both."}, {"for": ["1 × (F⁻ added on the polarisation's positive face and O replaced by F on its negative one)"], "about": "Single points, in VASP unless another code is named, on r²SCAN+rVV10 structures that the learned potential PET-MAD searched, at 0 K with static nuclei. One-shot HSE06 is HSE06's energy and levels on r²SCAN+rVV10's orbitals, without self-consistency. The crystals' ionisation energies in HSE06, one-shot or self-consistent, against 9 from photoemission on oxides and GaN: 7% off on average (our mark is 10%), and 3 are too large in size; the changes between them are 71% off (mark 50%), and 24 of 27 go the right way. This missed our marks. A search with twice the effort, from another seed, found a lower form, by over 0.02 J/m², in 3 of 34 films with an ending or moved ions that keep their phase. The largest gain was 0.09 J/m², or 8% of their mean surface energy. The records give the forms so found, but a film with no such start may have missed as much. One-shot gaps are wider than self-consistent ones by 10% in TiO2, 32% in CeO2, and within 5% of them in our other compounds that had both."}, {"for": ["1 × (OH⁻ added on the polarisation's positive face and H⁺ added on its negative one)"], "about": "Single points, in VASP unless another code is named, on r²SCAN+rVV10 structures that the learned potential PET-MAD searched, at 0 K with static nuclei. One-shot HSE06 is HSE06's energy and levels on r²SCAN+rVV10's orbitals, without self-consistency. The crystals' ionisation energies in HSE06, one-shot or self-consistent, against 9 from photoemission on oxides and GaN: 7% off on average (our mark is 10%), and 3 are too large in size; the changes between them are 71% off (mark 50%), and 24 of 27 go the right way. This missed our marks. A search with twice the effort, from another seed, found a lower form, by over 0.02 J/m², in 3 of 34 films with an ending or moved ions that keep their phase. The largest gain was 0.09 J/m², or 8% of their mean surface energy. The records give the forms so found, but a film with no such start may have missed as much. With hydrogen on the faces, the levels depend on which of several nearly tied arrangements is lowest. In 33 of our first 94 watered films with several forms, those within 0.1 eV of each other differed by over 0.5 eV in the vacuum's step, and by up to 1.9 eV, or 30% of an ionisation energy. One-shot gaps are wider than self-consistent ones by 10% in TiO2, 32% in CeO2, and within 5% of them in our other compounds that had both."}], "members": [{"member": "nothing", "note": "It has left its phase, as it was cut, and its middle fits the polar orthorhombic (Pca2₁) crystal."}, {"member": "1 × (F⁻ added on the polarisation's positive face and O replaced by F on its negative one)", "r²SCAN+rVV10": 7.11, "one-shot HSE06": 7.85}, {"member": "1 × (OH⁻ added on the polarisation's positive face and H⁺ added on its negative one)", "r²SCAN+rVV10": 6.12, "one-shot HSE06": 6.87}], "agreement": {"margin": 0.05, "one-shot HSE06 against r²SCAN+rVV10": {"on_each_member's_sign": {"agree": 2, "disagree": 0}, "on_each_pair's_order": {"agree": 1, "disagree": 0}, "mean_difference": 0.745, "mean_absolute_difference_as_percent_of_the_mean_size": 11.3, "mean_absolute_difference_in_changes_between_members_as_percent_of_their_mean_size": 1.0}}}, {"quantity": "the mean surface stress, in N/m", "methods_and_checks": [{"for": ["nothing"], "about": "Single points, in VASP unless another code is named, on r²SCAN+rVV10 structures that the learned potential PET-MAD searched, at 0 K with static nuclei. One-shot HSE06 is HSE06's energy and levels on r²SCAN+rVV10's orbitals, without self-consistency. It hasn't been checked against measurements. A search with twice the effort, from another seed, found a lower form, by over 0.02 J/m², in 0 of 40 bare films that keep their phase. The largest gain was 0.00 J/m², or 0% of their mean surface energy. The records give the forms so found, but a film with no such start may have missed as much."}, {"for": ["1 × (F⁻ added on the polarisation's positive face and O replaced by F on its negative one)", "1 × (OH⁻ added on the polarisation's positive face and H⁺ added on its negative one)"], "about": "Single points, in VASP unless another code is named, on r²SCAN+rVV10 structures that the learned potential PET-MAD searched, at 0 K with static nuclei. One-shot HSE06 is HSE06's energy and levels on r²SCAN+rVV10's orbitals, without self-consistency. It hasn't been checked against measurements. A search with twice the effort, from another seed, found a lower form, by over 0.02 J/m², in 3 of 34 films with an ending or moved ions that keep their phase. The largest gain was 0.09 J/m², or 8% of their mean surface energy. The records give the forms so found, but a film with no such start may have missed as much."}], "members": [{"member": "nothing", "note": "It has left its phase, as it was cut, and its middle fits the polar orthorhombic (Pca2₁) crystal."}, {"member": "1 × (F⁻ added on the polarisation's positive face and O replaced by F on its negative one)", "r²SCAN+rVV10": 2.68}, {"member": "1 × (OH⁻ added on the polarisation's positive face and H⁺ added on its negative one)", "r²SCAN+rVV10": 2.91}]}, {"quantity": "the vacuum's level beside the polarisation's negative face, over that beside its positive one, in eV", "methods_and_checks": [{"for": ["nothing"], "about": "Single points, in VASP unless another code is named, on r²SCAN+rVV10 structures that the learned potential PET-MAD searched, at 0 K with static nuclei. One-shot HSE06 is HSE06's energy and levels on r²SCAN+rVV10's orbitals, without self-consistency. It hasn't been checked against measurements. A search with twice the effort, from another seed, found a lower form, by over 0.02 J/m², in 0 of 40 bare films that keep their phase. The largest gain was 0.00 J/m², or 0% of their mean surface energy. The records give the forms so found, but a film with no such start may have missed as much."}, {"for": ["1 × (F⁻ added on the polarisation's positive face and O replaced by F on its negative one)"], "about": "Single points, in VASP unless another code is named, on r²SCAN+rVV10 structures that the learned potential PET-MAD searched, at 0 K with static nuclei. One-shot HSE06 is HSE06's energy and levels on r²SCAN+rVV10's orbitals, without self-consistency. It hasn't been checked against measurements. A search with twice the effort, from another seed, found a lower form, by over 0.02 J/m², in 3 of 34 films with an ending or moved ions that keep their phase. The largest gain was 0.09 J/m², or 8% of their mean surface energy. The records give the forms so found, but a film with no such start may have missed as much."}, {"for": ["1 × (OH⁻ added on the polarisation's positive face and H⁺ added on its negative one)"], "about": "Single points, in VASP unless another code is named, on r²SCAN+rVV10 structures that the learned potential PET-MAD searched, at 0 K with static nuclei. One-shot HSE06 is HSE06's energy and levels on r²SCAN+rVV10's orbitals, without self-consistency. It hasn't been checked against measurements. A search with twice the effort, from another seed, found a lower form, by over 0.02 J/m², in 3 of 34 films with an ending or moved ions that keep their phase. The largest gain was 0.09 J/m², or 8% of their mean surface energy. The records give the forms so found, but a film with no such start may have missed as much. With hydrogen on the faces, the levels depend on which of several nearly tied arrangements is lowest. In 33 of our first 94 watered films with several forms, those within 0.1 eV of each other differed by over 0.5 eV in the vacuum's step, and by up to 1.9 eV, or 30% of an ionisation energy."}], "members": [{"member": "nothing", "note": "It has left its phase, as it was cut, and its middle fits the polar orthorhombic (Pca2₁) crystal.", "r²SCAN+rVV10": 0.01, "r²SCAN": 0.01, "PBEsol": 0.01, "LDA": 0.01}, {"member": "1 × (F⁻ added on the polarisation's positive face and O replaced by F on its negative one)", "r²SCAN+rVV10": 0.54, "r²SCAN": 0.53, "PBEsol": 0.52, "LDA": 0.53}, {"member": "1 × (OH⁻ added on the polarisation's positive face and H⁺ added on its negative one)", "r²SCAN+rVV10": -0.21, "r²SCAN": -0.22, "PBEsol": -0.16, "LDA": -0.13}], "agreement": {"margin": 0.05, "all methods": {"on_each_member's_sign": {"agree": 2, "disagree": 0, "too_close_to_tell": 1}, "on_each_pair's_order": {"agree": 3, "disagree": 0}}, "r²SCAN against r²SCAN+rVV10": {"on_each_member's_sign": {"agree": 2, "disagree": 0, "too_close_to_tell": 1}, "on_each_pair's_order": {"agree": 3, "disagree": 0}, "mean_difference": -0.00667, "mean_absolute_difference_as_percent_of_the_mean_size": 2.6, "mean_absolute_difference_in_changes_between_members_as_percent_of_their_mean_size": 1.3}, "PBEsol against r²SCAN+rVV10": {"on_each_member's_sign": {"agree": 2, "disagree": 0, "too_close_to_tell": 1}, "on_each_pair's_order": {"agree": 3, "disagree": 0}, "mean_difference": 0.01, "mean_absolute_difference_as_percent_of_the_mean_size": 9.2, "mean_absolute_difference_in_changes_between_members_as_percent_of_their_mean_size": 9.3}, "LDA against r²SCAN+rVV10": {"on_each_member's_sign": {"agree": 2, "disagree": 0, "too_close_to_tell": 1}, "on_each_pair's_order": {"agree": 3, "disagree": 0}, "mean_difference": 0.0233, "mean_absolute_difference_as_percent_of_the_mean_size": 11.8, "mean_absolute_difference_in_changes_between_members_as_percent_of_their_mean_size": 12.0}}}, {"quantity": "the polar shift in the film's middle, as a percentage of the crystal's", "methods_and_checks": [{"for": ["nothing"], "about": "Single points, in VASP unless another code is named, on r²SCAN+rVV10 structures that the learned potential PET-MAD searched, at 0 K with static nuclei. One-shot HSE06 is HSE06's energy and levels on r²SCAN+rVV10's orbitals, without self-consistency. It hasn't been checked against measurements. A search with twice the effort, from another seed, found a lower form, by over 0.02 J/m², in 0 of 40 bare films that keep their phase. The largest gain was 0.00 J/m², or 0% of their mean surface energy. The records give the forms so found, but a film with no such start may have missed as much."}, {"for": ["1 × (F⁻ added on the polarisation's positive face and O replaced by F on its negative one)"], "about": "Single points, in VASP unless another code is named, on r²SCAN+rVV10 structures that the learned potential PET-MAD searched, at 0 K with static nuclei. One-shot HSE06 is HSE06's energy and levels on r²SCAN+rVV10's orbitals, without self-consistency. It hasn't been checked against measurements. A search with twice the effort, from another seed, found a lower form, by over 0.02 J/m², in 3 of 34 films with an ending or moved ions that keep their phase. The largest gain was 0.09 J/m², or 8% of their mean surface energy. The records give the forms so found, but a film with no such start may have missed as much."}, {"for": ["1 × (OH⁻ added on the polarisation's positive face and H⁺ added on its negative one)"], "about": "Single points, in VASP unless another code is named, on r²SCAN+rVV10 structures that the learned potential PET-MAD searched, at 0 K with static nuclei. One-shot HSE06 is HSE06's energy and levels on r²SCAN+rVV10's orbitals, without self-consistency. It hasn't been checked against measurements. A search with twice the effort, from another seed, found a lower form, by over 0.02 J/m², in 3 of 34 films with an ending or moved ions that keep their phase. The largest gain was 0.09 J/m², or 8% of their mean surface energy. The records give the forms so found, but a film with no such start may have missed as much. With hydrogen on the faces, the levels depend on which of several nearly tied arrangements is lowest. In 33 of our first 94 watered films with several forms, those within 0.1 eV of each other differed by over 0.5 eV in the vacuum's step, and by up to 1.9 eV, or 30% of an ionisation energy."}], "members": [{"member": "nothing", "note": "It has left its phase, as it was cut, and its middle fits the polar orthorhombic (Pca2₁) crystal."}, {"member": "1 × (F⁻ added on the polarisation's positive face and O replaced by F on its negative one)", "r²SCAN+rVV10": 106.0}, {"member": "1 × (OH⁻ added on the polarisation's positive face and H⁺ added on its negative one)", "r²SCAN+rVV10": 106.0}]}]}